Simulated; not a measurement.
{"formula": "Cs2AgLuBr6", "space_group": "Fm-3m", "property": "refractive index and optical absorption", "method": {"name": "r²SCAN+rVV10 by independent particles, moved to HSE06's gap, without excitons, local fields, phonons or spin–orbit coupling", "program": "dft", "known_error": "In our tests on 54 crystals with direct gaps over 1.2 eV, it missed the refractive index measured below the gap by 3% on average, while Abbe numbers were about a quarter too high, and absorption near the edge was often only half the measured."}, "notes": ["The onsets rest on HSE06's gap, which is too narrow in such halides, and leave out excitons, which lower a real edge and so take back part of that error. In our tests on five, that gap lay from 1.5 eV under the measured edge of absorption to 0.3 above it.", "Coordinates of k are in the reciprocal axes of the conventional cell.", "The remaining notes are on the crystal's structure and ground state.", "r²SCAN+rVV10 puts Cu's and Ag's filled d levels too high, so such a compound's gap is typically 1 to 2 eV too narrow, and can close."], "caution": "Some of these results are doubtful; see the notes after them.", "values": {"refractive_index_at_long_wavelengths": 1.86, "electronic_permittivity": 3.47, "refractive_index_at_589_nm": 1.91, "abbe_number": 29, "onset_of_direct_absorption_at_1_per_μm_eV": 4.83, "onset_above_band_gap_eV": 0.46, "onset_of_direct_absorption_at_10_per_μm_eV": 5.21, "direct_absorption_at_589_nm_per_μm": 0, "efficiency_of_an_ideal_solar_cell_0.5_μm_thick_by_direct_absorption_percent": 0.0}, "structure": {"cell": {"a": 11.064}, "sites": [["Cs", "8c", 0.25, 0.25, 0.25], ["Ag", "4a", 0, 0, 0], ["Lu", "4b", 0.5, 0.5, 0.5], ["Br", "24e", 0.2542, 0, 0]], "relaxed_in": "r²SCAN+rVV10", "starting_structure": "a guess, made by putting other elements into another crystal's structure, and relaxing or resizing it with learned potentials"}, "ground_state": {"method": "r²SCAN+rVV10", "program": "dft", "energy_above_hull_meV_per_atom": 0, "magnetic_order": "none"}, "notes_on_the_results": {"notes": ["Every transition is moved up by 0.69 eV, which makes the least direct gap 4.83 eV, as in HSE06. The band gap in HSE06 is 4.38 eV, and without phonons nothing is absorbed between the two.", "The transition across r²SCAN+rVV10's least direct gap, at a point near k = (0.11, 0, 0), is weak: its Kane energy 2|p|²/m is 0.72 eV, as a mean over polarisations. The first transition at that point whose mean Kane energy is 1 eV or more lies 0.38 eV higher.", "Up to 12 eV, the mean ε₂, smoothed by 0.1 eV, has peaks of 2.5 at 5.4 eV, 5.9 at 6.5 eV and 4.9 at 8.0 eV.", "Spin–orbit coupling, which is left out, narrows the band gap by 0.10 eV, and may move the onsets by as much."]}, "run_times": {"this_property": ["HSE06 single point with band energies (10 atoms, 16 k-points, bands at 3 k-points): 7 s on 16 vCPUs (AMD EPYC).", "r²SCAN+rVV10 single point with independent-particle optics (10 atoms, 4×4×4 k-mesh, 116 bands, k·p interpolation between the k-points): 71 s on 4 vCPUs (Intel Xeon).", "r²SCAN+rVV10 single point with independent-particle optics (10 atoms, 4×4×4 k-mesh, 1 k-point for the optics, 33 empty bands): 28 s on 4 vCPUs (Intel Xeon).", "Together these used 8.5 vCPU-minutes."]}}